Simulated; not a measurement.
{"formula": "Sr2CuInO3S", "space_group": "P4/nmm", "property": "band gap", "method": {"name": "HSE06, without phonons or spin–orbit coupling, but for the values that name the coupling", "program": "dft", "known_error": "In our tests on 80 compounds of Cu or Ag, HSE06 missed the measured gap by 0.35 eV on average, and was usually too narrow."}, "structure": {"origin_choice": 2, "cell": {"a": 4.09, "c": 15.518}, "sites": [["Sr", "2c", 0.25, 0.25, 0.1767], ["Sr", "2c", 0.25, 0.25, 0.4132], ["Cu", "2a", 0.75, 0.25, 0], ["In", "2c", 0.25, 0.25, 0.6998], ["O", "2c", 0.25, 0.25, 0.5651], ["O", "4f", 0.75, 0.25, 0.276], ["S", "2c", 0.25, 0.25, 0.9158]], "relaxed_in": "r²SCAN", "starting_structure": "a calculated one from the Materials Cloud three-dimensional crystals database, as copied in the data set Massive Atomic Diversity"}, "values": {"band_gap_eV": 2.01, "gap_type": "direct", "valence_top_at": "Γ", "conduction_bottom_at": "Γ", "least_direct_gap_eV": 2.01, "band_gap_with_spin_orbit_eV": 1.99}, "measured": ["Measured: band gap 2.29 eV (powder, diffuse reflectance)."], "ground_state": {"method": "r²SCAN", "program": "dft", "energy_above_hull_meV_per_atom": 68, "band_gap_eV": 1.2, "magnetic_order": "none"}, "notes_on_the_results": {"notes": ["The valence bands are as high at Z, to within 0.01 eV.", "The gap with spin–orbit coupling is HSE06's, less the 0.02 eV that the coupling takes from the gap in r²SCAN on this structure."]}, "run_times": {"this_property": ["HSE06 single point (16 atoms, 98 k-points): 20 s on 16 vCPUs (AMD EPYC).", "r²SCAN+SOC single point with band energies (16 atoms, 32 k-points, with a search for the band edges over many further k-points): 11 s on 16 vCPUs (AMD EPYC).", "Together these used 8.3 vCPU-minutes.", "Of these, the runs added for a study of the band edges with spin–orbit coupling (methods run: r²SCAN+SOC) used 2.9 vCPU-minutes.", "A calculation may also rest on runs that weren't added for it."]}}